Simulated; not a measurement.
{"formula": "Ce7Ir3", "space_group": "P6_3mc", "property": "a calculation that gave no result", "of": {"calculation": "a calculation under pressure"}, "method": {"name": "a calculation under pressure, for the crystal as relaxed in r²SCAN", "program": "The DFT code for the ground state"}, "notes": ["The remaining notes are on the crystal's structure and ground state.", "r²SCAN leaves the 4f electron of trivalent Ce at the Fermi level, which can make an insulator a metal. A partly filled 4f shell has several states in r²SCAN, and a calculation can end in one that is up to 0.1 eV per atom above the lowest.", "r²SCAN can give a metal moments that are too large, or that the real one lacks, and can choose the wrong order."], "caution": "The crystal's structure or ground state is in some doubt; see the notes after the results.", "structure": {"cell": {"a": 9.911, "c": 6.279}, "sites": [["Ce", "2b", "1/3", "2/3", 0], ["Ce", "6c", 0.1266, 0.8734, 0.2229], ["Ce", "6c", 0.4623, 0.5377, 0.5106], ["Ir", "6c", 0.1881, 0.8119, 0.7596]], "relaxed_in": "r²SCAN", "starting_structure": "a calculated one from the Materials Project"}, "ground_state": {"method": "r²SCAN", "program": "dft", "energy_above_hull_meV_per_atom": 0, "magnetic_order": "ferrimagnetic", "kind_of_order_is_decided_in_this_method": false}, "notes_on_the_results": {"notes": ["A strained cell's calculation didn't finish.", "The remaining notes are on the crystal's structure and ground state.", "The magnetic order is undecided, since the lowest states are too close to rank with confidence.", "In its magnetic order, a distortion strains the crystal by up to 0.8% and shifts atoms by up to 0.09 Å, which is averaged out in the structure that is given."]}, "run_times": {"this_calculation": ["r²SCAN relaxation in a fixed cell, with its SCF unconverged, 5 runs (20 atoms, 175 k-points, spin-polarised): 18 to 60 min each on 16 vCPUs, summing to 3.5 h.", "r²SCAN relaxation in a fixed cell (20 atoms, 175 k-points, spin-polarised, 11 steps): 2.9 h on 32 vCPUs (AMD EPYC).", "r²SCAN relaxation in a fixed cell, out of memory, 3 runs (20 atoms, 175 k-points, spin-polarised): 4 to 5 s each on 32 vCPUs (Intel Xeon), summing to 13 s.", "Together these used 147 vCPU-hours."]}}